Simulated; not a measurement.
{"formula": "Hf4IrCu", "space_group": "Cmmm", "property": "Mössbauer parameters", "of": {"nucleus": "193Ir"}, "method": {"name": "r²SCAN", "program": "dft", "known_error": "These runs use's own PAW data, which differ from the ground state's."}, "notes": ["Spin–orbit coupling is left out, which can move the gradients at and beside Hf and Ir. In our tests it moved some heavy elements' by next to nothing, and Bi's in Bi₂Se₃ by over half."], "structure": {"cell": {"a": 4.573, "b": 10.674, "c": 4.567}, "sites": [["Hf", "4i", 0, 0.3456, 0], ["Hf", "4j", 0, 0.1552, 0.5], ["Ir", "2a", 0, 0, 0], ["Cu", "2c", 0.5, 0, 0.5]], "relaxed_in": "r²SCAN", "starting_structure": "a calculated one from the Alexandria database"}, "values": {"sites": {"Ir": {"isomer_shift_mm_per_s": 2.11, "quadrupole_splitting_mm_per_s": -1.35, "Vzz_1e21_V_per_m2": -8.06, "asymmetry": 0.73, "Vzz_axis": "along b"}}}, "ground_state": {"method": "r²SCAN", "program": "dft", "energy_above_hull_meV_per_atom": 28, "magnetic_order": "none"}, "notes_on_the_results": {"notes": ["The parameters are for atoms at rest. Velocities are for the γ ray of 73 keV. The splitting has the sign of eQVzz, for the ground level's tabulated quadrupole moment Q of +751 mb (Stone, IAEA, INDC(NDS)-0833, 2021).", "By Löwdin's projections in the DFT code, Ir's d orbitals hold 8.01 electrons, and dxy + dx²−y² − (dxz + dyz)/2 − dz² is +0.12, with z along the axis of Vzz. These counts move charge from anions to cations, so they compare only between sites with like neighbours, and to about 0.03 electron. A positive imbalance makes Vzz more positive, but uneven p orbitals, which aren't counted, often outweigh it.", "The isomer shift is against Ir metal, from the density at the nucleus by a straight line that is fitted to the measured shifts of 7 sites. So few sites make the known error itself unsure, and five of them are complex ions, which we calculated in salts of our own choice."]}, "run_times": {"this_property": ["r²SCAN single point with electric field gradients (6 atoms, 3,456 k-points): 2.5 min on 4 vCPUs (Intel Xeon).", "r²SCAN single point with electric field gradients on a coarser k-mesh as a check (6 atoms, 1,600 k-points): 98 s on 4 vCPUs (Intel Xeon).", "r²SCAN single point (6 atoms, 864 k-points): 34 s on 4 vCPUs (AMD EPYC).", "Together these used 19 vCPU-minutes."]}}